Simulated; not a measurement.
{"formula": "TiCrNi6", "space_group": "P-6m2", "property": "magnetic moments under pressure", "method": {"name": "r²SCAN, from cells of slightly less and more volume with the shape and atoms relaxed, at 0 K", "program": "dft", "known_error": "In our tests of r²SCAN on three strongly magnetic metals, the net moment's fall with pressure was within 12% of the measured one in two of them, but three times too small in YFe₂, and in 29 crystals whose d ln m/d ln V was 1 or more, another meta-GGA found no magnetic order in half, and typically differed by a factor of two in the rest."}, "notes": ["The remaining notes are on the crystal's structure and ground state.", "r²SCAN puts the magnetic metals Cr, Fe and Co too low in energy beside many of their compounds, so one that has been made can seem unstable, most of all where that element is among its competing phases.", "r²SCAN can give a metal moments that are too large, or that the real one lacks, and can choose the wrong order."], "values": {"log_moment_slope_with_log_volume": 1.4, "hydrostatic_bulk_modulus_GPa": 204}, "structure": {"cell": {"a": 5.024, "c": 4.091}, "sites": [["Ti", "1a", 0, 0, 0], ["Cr", "1d", "1/3", "2/3", 0.5], ["Ni", "3j", 0.5008, 0.4992, 0], ["Ni", "3k", 0.8287, 0.1713, 0.5]], "relaxed_in": "r²SCAN", "starting_structure": "a calculated one, made by putting other elements into a structure from the Materials Project or the Crystallography Open Database and relaxing it with the learned potential PET-OMat"}, "ground_state": {"method": "r²SCAN", "program": "dft", "energy_above_hull_meV_per_atom": 34, "magnetic_order": "antiferromagnetic"}, "notes_on_the_results": {"notes": ["With 2% less and more volume (steps of 0.02 in ln V), and the shape and atoms relaxed, in the same magnetic order, the pressure changes by +4.27 and −3.88 GPa, which is a bulk modulus of 204 GPa. Each 1% of volume changes a by 0.34% and c by 0.31%.", "The integral of the spin density's size, which is 0.44 μB per atom, changes by −2.85% when squeezed and by +2.76% when stretched, so d ln m/d ln V is 1.40."]}, "run_times": {"this_property": ["r²SCAN relaxation in a fixed cell, 5 runs (16 atoms, 600 k-points, spin-polarised): from 36 s (1 step) to 72 s (3 steps) on 16 vCPUs (AMD EPYC), summing to 4.3 min."]}}